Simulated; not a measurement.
{"formula": "Hf2TaAl", "space_group": "P4/mmm", "property": "Bader charges", "method": {"name": "r²SCAN, with Bader's analysis of the density", "program": "our DFT code", "known_error": "In our tests on over 100 crystals, our DFT code's and VASP's mean charges of an element differed by 0.01 e in the median, and by about 0.3 e at most, in perchlorates, where our DFT code's match a calculation with all the electrons."}, "notes": ["A Bader charge is not an oxidation state: in a salt it's usually smaller, and in an alloy it also counts how the atoms share the space.", "Our own script averages the atoms' charges, and gives any maximum of the density on a bond between two like atoms of a non-metal or metalloid to those atoms.", "Electrons between the atoms, as in an electride, count as an atom's unless the density has a maximum there.", "The values leave out spin–orbit coupling."], "structure": {"cell": {"a": 4.343, "c": 4.083}, "sites": [["Hf", "2e", 0, 0.5, 0.5], ["Ta", "1a", 0, 0, 0], ["Al", "1c", 0.5, 0.5, 0]], "relaxed_in": "r²SCAN", "starting_structure": "a calculated one from the Alexandria database"}, "values": {"mean_charges_e": {"Hf": 0.74, "Ta": -0.87, "Al": -0.61}, "mean_basin_volumes_Å3": {"Hf": 17.1, "Ta": 23.9, "Al": 18.9}}, "ground_state": {"method": "r²SCAN", "program": "our DFT code", "energy_above_hull_meV_per_atom": 90, "magnetic_order": "none"}, "run_times": {"this_property": ["Our DFT code, r²SCAN single point with Bader charges (4 atoms, 2,662 k-points): 48 s on 4 vCPUs (Intel Xeon)."]}}